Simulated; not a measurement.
{"formula": "Ac2AsO2", "space_group": "P-1", "property": "orbital make-up of the electronic states", "method": {"name": "r²SCAN, with Löwdin's projections of the states", "program": "our DFT code", "known_error": "In our tests on 61 crystals, our DFT code and VASP agreed within 0.05 eV on a centre and 1 point on a share nine times in ten, but another choice of orbitals often changes a share by 10 to 60% of itself, and typically moves a centre by 0.1 eV, or by 0.3 for an early metal's d and 0.7 for a metal's p."}, "notes": ["Our DFT code projects the states on free atoms' orbitals, made orthogonal by Löwdin's method, and our own script averages over energy, so counts and shares are approximate.", "A shell's centre is the mean energy of the middle 80% of its filled states, over all its element's atoms, and its marks are the means around their 10% and 90% points. Its count includes its share of the bonds, so a formally empty shell has one too.", "What a shell has below the lowest energy that is counted, as in the 2s bands of N, O and F, is left out, so its count can be short.", "Energies are from the valence-band top, and states are counted down to −12 eV, or −17 for As 4s. A shell may have gaps between its marks, so its centre is a mean and needn't be a level. Weight in a distant band can pull a mark far out, and the centre too.", "The shares of the highest filled and the lowest empty state are means over any states that are degenerate with them. Those within 0.3 eV can differ, since a flatter band nearby can outweigh that state.", "The rest of the states lies in shells that aren't named, such as most elements' outer s, or in no orbital, as between the atoms. Most metals' empty p shells aren't projected on, so their neighbours' counts and shares take in part of that weight.", "The d shell of Ac is wide enough to take in part of the neighbours' states, so its weight in the filled states can be too high.", "The f shell of Ac is empty in the free atom, so its count is mixed in from other states, and its weight in the filled states depends much on the projection.", "r²SCAN puts the empty f levels of Ac too low, so their share of the lowest empty states can be too high.", "The values leave out spin–orbit coupling.", "The remaining notes are on the crystal's structure and ground state.", "The gap in r²SCAN is typically 20 to 30% too narrow, by our tests."], "values": {"filled_shells": {"Ac 6d": {"electrons_per_atom": 1.3, "centre_eV": -2.97, "lower_mark_eV": -6.0, "upper_mark_eV": -0.5}, "Ac 5f": {"electrons_per_atom": 0.4, "centre_eV": -2.6, "lower_mark_eV": -5.7, "upper_mark_eV": -0.4}, "As 4s": {"electrons_per_atom": 1.6, "centre_eV": -9.39, "lower_mark_eV": -10.9, "upper_mark_eV": -7.6}, "As 4p": {"electrons_per_atom": 3.6, "centre_eV": -1.28, "lower_mark_eV": -3.1, "upper_mark_eV": -0.2}, "O 2p": {"electrons_per_atom": 4.6, "centre_eV": -3.12, "lower_mark_eV": -4.0, "upper_mark_eV": -2.1}}, "shares_within_0.3_eV_of_the_valence_band_top_percent": {"As 4p": 63, "Ac 6d": 16, "O 2p": 9, "Ac 5f": 6, "the rest": 5}, "shares_within_0.3_eV_of_the_conduction_band_bottom_percent": {"As 4p": 50, "Ac 6d": 24, "As 4s": 8, "Ac 5f": 7, "O 2p": 2, "the rest": 10}, "shares_of_the_highest_filled_state_percent": {"As 4p": 64, "O 2p": 14, "Ac 6d": 9, "Ac 5f": 5, "the rest": 8}, "shares_of_the_lowest_empty_state_percent": {"As 4p": 50, "Ac 6d": 27, "As 4s": 8, "Ac 5f": 5, "O 2p": 1, "the rest": 9}}, "structure": {"cell": {"a": 6.475, "b": 6.706, "c": 6.699, "alpha": 60.77, "beta": 63.89, "gamma": 75.75}, "sites": [["Ac", "2i", 0.0005, 0.1735, 0.1936], ["Ac", "2i", 0.3274, 0.5029, 0.3047], ["As", "2i", 0.4541, 0.0237, 0.8201], ["O", "2i", 0.0028, 0.7434, 0.4796], ["O", "2i", 0.2479, 0.5102, 0.9753]], "relaxed_in": "r²SCAN", "starting_structure": "a calculated one from the Alexandria database"}, "ground_state": {"method": "r²SCAN", "program": "our DFT code", "energy_above_hull_meV_per_atom": 38, "magnetic_order": "none"}, "run_times": {"this_property": ["Our DFT code, r²SCAN single point with density of states (10 atoms, 5×5×5 k-mesh, 10×10×10 k-mesh for the density of states): 3.0 min on 16 vCPUs (Intel Xeon)."]}}